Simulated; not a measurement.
{"formula": "K2Si2O5", "space_group": "Cc", "property": "formation and cohesive energy", "units": {"formation energy": "eV per atom", "cohesive energy": "eV per atom"}, "notes": ["The measured volume is a single paper's, mostly at room temperature, and other papers' can differ from it by 1 or 2%.", "These energies are for 0 K, without zero-point motion, and without spin–orbit coupling unless their method names it.", "The starting structure is a measured one from the Crystallography Open Database, with 54 atoms in the primitive cell.", "A method without structure_from relaxed the crystal itself. Its time sums all of its runs on this crystal, with any search of magnetic orders. A method with structure_from starts from that ground state, whose runs its time leaves out, and so does one with relaxed_again_from, which then relaxes the crystal by its own method. Runs on elements and free atoms, which many crystals share, are mostly left out too. Machines differ, so like runs' times can differ severalfold. K-points are counted before symmetry."], "caution": "Some of these results are doubtful; see the notes after them.", "calculated": {"learned potentials": [{"method": "MACE-MPA-0 (a learned potential that was trained on PBE), at its own relaxed structure and not DFT's", "program": "UPET 0.3.1; MACE 0.3.16; ASE 3.30", "values": {"formation energy": -2.473}, "vCPU_hours": 1.0, "longest_run": "The learned potentials MACE-MPA-0, PET-MAD, PET-OMat and PET-OMATPES, relaxation in each (72 atoms): 2.2 min on 4 vCPUs (AMD EPYC)", "time_is_shared_with": ["PET-MAD", "PET-OMATPES", "PET-OMat"]}, {"method": "PET-MAD (a learned potential that was trained on r²SCAN), at its own relaxed structure and not DFT's", "program": "UPET 0.3.1; MACE 0.3.16; ASE 3.30", "values": {"formation energy": -2.745}, "vCPU_hours": 1.0, "longest_run": "The learned potentials MACE-MPA-0, PET-MAD, PET-OMat and PET-OMATPES, relaxation in each (72 atoms): 2.2 min on 4 vCPUs (AMD EPYC)", "time_is_shared_with": ["PET-OMATPES", "PET-OMat", "MACE-MPA-0"]}, {"method": "PET-OMat (a learned potential that was trained on PBE), at its own relaxed structure and not DFT's", "program": "UPET 0.3.1; MACE 0.3.16; ASE 3.30", "values": {"formation energy": -2.517}, "vCPU_hours": 1.0, "longest_run": "The learned potentials MACE-MPA-0, PET-MAD, PET-OMat and PET-OMATPES, relaxation in each (72 atoms): 2.2 min on 4 vCPUs (AMD EPYC)", "time_is_shared_with": ["PET-MAD", "PET-OMATPES", "MACE-MPA-0"]}, {"method": "PET-OMATPES (a learned potential that was trained on r²SCAN), at its own relaxed structure and not DFT's", "program": "UPET 0.3.1; MACE 0.3.16; ASE 3.30", "values": {"formation energy": -2.736}, "vCPU_hours": 1.0, "longest_run": "The learned potentials MACE-MPA-0, PET-MAD, PET-OMat and PET-OMATPES, relaxation in each (72 atoms): 2.2 min on 4 vCPUs (AMD EPYC)", "time_is_shared_with": ["PET-MAD", "PET-OMat", "MACE-MPA-0"]}], "the local density approximation": [{"method": "LDA", "program": "our DFT code", "notes": ["Its PAW files were made for PBE, and in tests two programs' LDA formation energies typically differed by 0.01 eV per atom, and by 0.02 in oxides."], "values": {"formation energy": -2.826}, "volume_above_measured_percent": -3.7, "vCPU_hours": 0.76, "longest_run": "Our DFT code, LDA single point with band energies (54 atoms, 12 k-points, bands at 58 k-points): 65 s on 16 vCPUs (AMD EPYC)"}], "GGAs": [{"method": "BLYP", "program": "our DFT code", "caution": "Some of these results are doubtful; see the notes after them.", "values": {"formation energy": -2.601}, "volume_above_measured_percent": 9.2, "vCPU_hours": 1.4, "longest_run": "Our DFT code, BLYP single point with band energies (54 atoms, 12 k-points, bands at 47 k-points): 2.3 min on 16 vCPUs (Intel Xeon)"}, {"method": "PBE", "program": "VASP 6.6.1", "values": {"formation energy": -2.506}, "volume_above_measured_percent": 5.9}, {"method": "PBE", "program": "our DFT code", "values": {"formation energy": -2.509}, "volume_above_measured_percent": 6.1, "vCPU_hours": 1.3, "longest_run": "Our DFT code, PBE single point with band energies (54 atoms, 12 k-points, bands at 47 k-points): 2.3 min on 16 vCPUs (Intel Xeon)"}, {"method": "PBEsol", "program": "our DFT code", "values": {"formation energy": -2.576}, "volume_above_measured_percent": 1.7, "vCPU_hours": 1.1, "longest_run": "Our DFT code, PBEsol single point (54 atoms, 48 k-points): 87 s on 16 vCPUs (Intel Xeon)"}, {"method": "PBEsol", "program": "VASP 6.6.1", "values": {"formation energy": -2.575}, "volume_above_measured_percent": 1.7}, {"method": "revPBE", "program": "our DFT code", "caution": "Some of these results are doubtful; see the notes after them.", "values": {"formation energy": -2.38}, "volume_above_measured_percent": 10.6, "vCPU_hours": 0.83, "longest_run": "Our DFT code, revPBE single point with band energies (54 atoms, 12 k-points, bands at 47 k-points): 56 s on 16 vCPUs (AMD EPYC)"}, {"method": "RPBE", "program": "our DFT code", "caution": "Some of these results are doubtful; see the notes after them.", "values": {"formation energy": -2.372}, "volume_above_measured_percent": 11.5, "vCPU_hours": 0.96, "longest_run": "Our DFT code, RPBE single point with band energies (54 atoms, 12 k-points, bands at 37 k-points): 66 s on 16 vCPUs (AMD EPYC)"}], "GGAs with dispersion forces": [{"method": "BEEF-vdW", "program": "VASP 6.6.1", "values": {"formation energy": -2.543}, "volume_above_measured_percent": 5.8}, {"method": "optB86b-vdW", "program": "VASP 6.6.1", "values": {"formation energy": -2.646}, "volume_above_measured_percent": 0.2}, {"method": "optB88-vdW", "program": "VASP 6.6.1", "values": {"formation energy": -2.711}, "volume_above_measured_percent": 0.5}, {"method": "PBE+D3", "program": "our DFT code", "values": {"formation energy": -2.578}, "volume_above_measured_percent": 1.2, "vCPU_hours": 1.0, "longest_run": "Our DFT code, PBE+D3 single point with band energies (54 atoms, 12 k-points, bands at 53 k-points): 1.9 min on 16 vCPUs (Intel Xeon)"}, {"method": "rev-vdW-DF2", "program": "VASP 6.6.1", "values": {"formation energy": -2.632}, "volume_above_measured_percent": 1.0}, {"method": "revPBE+D3", "program": "our DFT code", "values": {"formation energy": -2.511}, "volume_above_measured_percent": 1.2, "vCPU_hours": 1.6, "longest_run": "Our DFT code, revPBE+D3 single point with band energies (54 atoms, 12 k-points, bands at 53 k-points): 3.6 min on 16 vCPUs (Intel Xeon)"}, {"method": "rVV10", "program": "VASP 6.6.1", "values": {"formation energy": -2.635}, "volume_above_measured_percent": 1.4}, {"method": "vdW-DF-cx", "program": "VASP 6.6.1", "values": {"formation energy": -2.597}, "volume_above_measured_percent": 0.8}, {"method": "vdW-DF2", "program": "VASP 6.6.1", "values": {"formation energy": -2.712}, "volume_above_measured_percent": 5.2}, {"method": "vdW-DF3-opt2", "program": "VASP 6.6.1", "values": {"formation energy": -2.661}, "volume_above_measured_percent": 0.0}, {"method": "BEEF-vdW, with its ensemble's spread", "program": "VASP 6.6.1", "relaxed_again_from": "r²SCAN", "uncertainty_of_the_calculation": {"formation energy": 0.22}, "values": {"formation energy": -2.543}}], "meta-GGAs": [{"method": "LAK", "program": "VASP 6.6.1", "values": {"formation energy": -2.743}, "volume_above_measured_percent": 0.0}, {"method": "MS2", "program": "VASP 6.6.1", "values": {"formation energy": -2.558}, "volume_above_measured_percent": 1.2}, {"method": "revTPSS", "program": "VASP 6.6.1", "notes": ["In our tests this functional took one or more elements, which it isn't run on, to energies that seem too low by over 0.1 eV per atom. A compound could do the same."], "values": {"formation energy": -2.552}, "volume_above_measured_percent": 4.3}, {"method": "r²SCAN", "program": "our DFT code", "values": {"formation energy": -2.735, "cohesive energy": 5.54}, "volume_above_measured_percent": 1.1, "vCPU_hours": 1.1, "longest_run": "Our DFT code, r²SCAN single point with band energies (54 atoms, 12 k-points, bands at 58 k-points): 2.9 min on 16 vCPUs (Intel Xeon)"}, {"method": "r²SCAN", "program": "VASP 6.6.1", "values": {"formation energy": -2.734, "cohesive energy": 5.52}, "volume_above_measured_percent": 0.9}, {"method": "r²SCAN+D3", "program": "our DFT code", "values": {"formation energy": -2.772}, "volume_above_measured_percent": -1.3, "vCPU_hours": 1.2, "longest_run": "Our DFT code, r²SCAN+D3 relaxation (54 atoms, 12 k-points, 6 steps): 1.7 min on 16 vCPUs (Intel Xeon)"}, {"method": "r²SCAN+D4", "program": "our DFT code", "values": {"formation energy": -2.758}, "volume_above_measured_percent": -0.4, "vCPU_hours": 1.2, "longest_run": "Our DFT code, r²SCAN+D4 single point with band energies (54 atoms, 12 k-points, bands at 53 k-points): 75 s on 16 vCPUs (AMD EPYC)"}, {"method": "r²SCAN+rVV10", "program": "our DFT code", "values": {"formation energy": -2.773, "cohesive energy": 5.63}, "volume_above_measured_percent": -1.4, "vCPU_hours": 1.1, "longest_run": "Our DFT code, r²SCAN+rVV10 single point with band energies (54 atoms, 12 k-points, bands at 53 k-points): 2.3 min on 16 vCPUs (Intel Xeon)"}, {"method": "SCAN", "program": "VASP 6.6.1", "values": {"formation energy": -2.757}, "volume_above_measured_percent": -0.1}], "hybrid functionals": [{"method": "B3LYP", "program": "our DFT code", "caution": "Some of these results are doubtful; see the notes after them.", "values": {"formation energy": -2.728}, "volume_above_measured_percent": 5.9, "vCPU_hours": 1.4, "longest_run": "Our DFT code, B3LYP relaxation (54 atoms, 4 k-points, 8 steps): 1.8 min on 16 vCPUs (Intel Xeon)"}, {"method": "HSE06", "program": "our DFT code", "values": {"formation energy": -2.609}, "volume_above_measured_percent": 3.5, "vCPU_hours": 1.0, "longest_run": "Our DFT code, r²SCAN single point (54 atoms, 48 k-points): 2.8 min on 4 vCPUs (Intel Xeon Platinum 8259CL)"}, {"method": "HSE06", "program": "VASP 6.6.1", "values": {"formation energy": -2.611}, "volume_above_measured_percent": 3.1}, {"method": "HSE06+D3", "program": "our DFT code", "values": {"formation energy": -2.692}, "volume_above_measured_percent": -2.4, "vCPU_hours": 1.8, "longest_run": "Our DFT code, HSE06+D3 relaxation (54 atoms, 6 k-points, 5 steps): 51 s on 32 vCPUs (AMD EPYC)"}, {"method": "HSEsol", "program": "our DFT code", "values": {"formation energy": -2.676}, "volume_above_measured_percent": 0.2, "vCPU_hours": 7.9, "longest_run": "Our DFT code, HSEsol relaxation (54 atoms, 4 k-points, 10 steps): 22 min on 16 vCPUs (Intel Xeon)"}, {"method": "PBE0", "program": "our DFT code", "values": {"formation energy": -2.618}, "volume_above_measured_percent": 3.3, "vCPU_hours": 1.7, "longest_run": "Our DFT code, PBE0 relaxation (54 atoms, 4 k-points, 7 steps): 2.7 min on 16 vCPUs (Intel Xeon)"}, {"method": "r²SCAN0", "program": "our DFT code", "values": {"formation energy": -2.776}, "volume_above_measured_percent": 0.1, "vCPU_hours": 1.7, "longest_run": "Our DFT code, r²SCAN0 relaxation (54 atoms, 4 k-points, 6 steps): 2.6 min on 16 vCPUs (Intel Xeon)"}, {"method": "r²SCANh", "program": "our DFT code", "values": {"formation energy": -2.752}, "volume_above_measured_percent": 0.7, "vCPU_hours": 2.3, "longest_run": "Our DFT code, r²SCAN single point with band energies (54 atoms, 12 k-points, bands at 58 k-points): 3.9 min on 16 vCPUs (Intel Xeon)"}]}, "without_a_value": [{"methods": ["AM05 in VASP"], "why": "It ran, and gave no value of this that we count. Its report says: Elemental O couldn't be calculated in AM05, so there is no formation energy."}, {"methods": ["r²SCAN in ABINIT"], "why": "It gave no result. Our own script stopped ABINIT's run of band energies, because its log had been silent for 30 minutes. But ABINIT logs only the first k-point of such a run, so it was probably still working. That is listed as an error, though the stop was ours."}, {"methods": ["r²SCAN-L in VASP"], "why": "Our set-up doesn't run it."}, {"methods": ["OFR2 in VASP"], "why": "Our set-up doesn't run it."}, {"methods": ["AFQMC on cohesion, on r²SCAN in our DFT code"], "why": "Our set-up doesn't run it: Its cell has over 96 electrons to be walked, which is too many for the memory that a run is given here, in the larger basis that a cohesive energy needs."}, {"methods": ["diffusion Monte Carlo on cohesion, on r²SCAN in our DFT code"], "why": "Our set-up doesn't run it: The orbitals of this crystal for diffusion Monte Carlo could need more than the 108 GiB of memory that it is given here."}, {"methods": ["the RPA on formation and cohesion, on r²SCAN in our DFT code"], "why": "Our set-up doesn't run it: For the cell of this crystal, with 54 atoms in 827 Å³, one of the RPA's runs could outlast the 20 hours on 32 vCPUs that a run is given here. The time also goes by a cell's electrons and its symmetry."}], "notes_on_the_results": {"notes_on_several_methods": [{"methods": ["BLYP", "revPBE", "RPBE", "B3LYP"], "note": "Its relaxation moved far from the starting structure, so its bonding may differ from the real crystal's."}]}}